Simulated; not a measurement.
{"material": "amorphous Zr₅₈Ta₄₂", "family": "amorphous metals", "design": {"base": "Zr", "second": "Ta", "second_percent": 42, "third": null, "third_percent": 0, "fourth": null, "fourth_percent": 0}, "nominal_atomic_percent": {"Ta": 42.0, "Zr": 58.0}, "method": "One cell of this glass, which learned potentials quenched from the melt and DFT then relaxed. One cell's values scatter about the glass's. So fast a quench leaves more disorder than a real glass has, and the composition may really crystallise or unmix. VASP then calculated the cells in r²SCAN at one k-point, without spin. A cell counts as relaxed if no force is over 0.15 eV/Å. For the moduli, our DFT code relaxed the atoms of this cell further, to a tolerance of 0.01 eV/Å, in r²SCAN at one k-point, at VASP's volume and with spin treated as in VASP. No atom moved by more than 0.05 Å. Our DFT code then relaxed the atoms again under each of six strains, at ±1%. A cell gives no moduli if an atom then moves by over 0.15 Å. One k-point is coarse for a metal, so a finer mesh could move the moduli either way. The moduli are Voigt's averages, an upper bound. Neighbours are counted within the mean of their solid-angle shells, and their means are over the atoms. The mean bond length averages each kind of bond's median. The formation energy is from the elements' crystals and molecules, whose runs had their own cutoff and k-meshes, with no correction.", "check_against_measurements": {"summary": "Against measurements on amorphous metals, this method's mean error, and its root-mean-square error in a change, were: density 3% high and 9% (31 cases); Young's modulus 9% low and 17% (58 cases, and 2 with no value). Over amorphous materials of all sorts, they were 1% high and 2% for 50 bond lengths, and 1% high and 13% for 53 coordination numbers. No formation energy or thermal conductivity was compared. Magnetisations were compared almost only for alloys rich in Fe, Co and Ni. The spins start parallel, so a dilute alloy can keep a moment here and really be no ferromagnet, as Co₄₅Y₅₅ did, with 0.12 T. Moduli for which DFT relaxed the atoms under strain, as here, weren't compared with measurements. In those that were, a learned potential proposed how the atoms shift, which relaxes them less fully, and so gives stiffer values. So this record's method is probably further below measured moduli, on average, than that comparison shows.", "properties": {"density": {"bar": "missed, with an error in a change of 9%, against a bar of 5.5% and 80% for predicting no change", "least_change_taken_as_resolved": "10%"}, "Young's modulus": {"bar": "unchecked", "least_change_taken_as_resolved": "22%"}}}, "atoms_in_the_cell": {"Ta": 42, "Zr": 58}, "density_g_per_cm3": 10.065, "youngs_modulus_gpa": 62.919, "mean_coordination": 12.36, "mean_bond_length_angstrom": 3.128, "formation_energy_ev_per_atom": 0.172, "bulk_modulus_gpa": 115.211, "shear_modulus_gpa": 22.328, "failures": [], "structure_from_the_learned_potential": {"cubic_cell_side_angstrom": 12.887, "positions_angstrom": {"Ta": [[10.024, 4.706, 1.027], [12.158, 0.663, 1.812], [3.374, 2.199, 4.2], [11.902, 2.354, 10.216], [4.139, 4.728, 2.617], [2.075, 10.108, 2.146], [11.826, 9.132, 5.939], [9.868, 2.354, 6.149], [10.369, 3.817, 8.411], [11.552, 4.547, 5.82], [11.709, 5.919, 3.138], [5.313, 11.615, 11.14], [12.417, 7.28, 10.437], [0.888, 4.166, 11.365], [9.953, 0.934, 8.812], [1.698, 2.134, 9.343], [11.46, 9.831, 11.404], [9.58, 10.025, 4.283], [6.395, 3.594, 10.578], [1.14, 9.76, 10.343], [9.517, 7.964, 10.255], [1.027, 8.108, 8.039], [6.715, 1.624, 12.697], [8.214, 5.555, 9.391], [2.747, 11.295, 12.324], [2.245, 6.913, 10.61], [7.728, 11.907, 12.882], [10.145, 11.584, 1.908], [11.579, 9.491, 8.706], [1.64, 9.101, 4.758], [2.666, 0.751, 6.9], [3.023, 5.763, 0.121], [9.262, 4.626, 3.918], [10.173, 7.118, 5.009], [10.835, 5.122, 10.967], [11.017, 6.681, 7.912], [9.038, 7.066, 2.265], [10.85, 7.241, 0.017], [5.234, 1.801, 6.249], [11.703, 2.803, 0.026], [7.71, 12.38, 2.89], [5.174, 4.099, 0.099]], "Zr": [[10.473, 0.068, 12.016], [6.733, 9.927, 5.549], [0.888, 0.895, 12.022], [5.34, 6.525, 10.775], [0.941, 8.304, 0.01], [5.061, 12.017, 7.548], [11.928, 8.704, 2.71], [3.888, 1.271, 12.131], [12.437, 12.293, 9.639], [3.466, 4.172, 10.429], [11.618, 3.105, 3.094], [3.948, 9.254, 9.735], [6.757, 9.118, 11.815], [5.35, 1.827, 2.265], [1.957, 3.033, 1.319], [2.146, 7.112, 2.576], [1.435, 4.433, 4.042], [7.082, 7.077, 4.358], [3.815, 6.593, 5.105], [2.782, 11.705, 4.661], [7.603, 2.559, 7.996], [0.719, 1.334, 4.577], [2.673, 3.547, 6.77], [5.716, 6.939, 1.416], [6.752, 10.025, 8.837], [5.472, 12.444, 4.435], [3.311, 6.444, 8.058], [9.262, 10.982, 9.934], [12.804, 11.126, 0.545], [9.055, 2.907, 11.279], [7.328, 0.395, 10.054], [6.202, 7.406, 7.502], [5.029, 11.6, 1.271], [4.431, 9.156, 3.484], [3.901, 8.777, 0.017], [10.328, 0.322, 4.217], [5.716, 4.252, 4.923], [2.337, 0.178, 1.943], [0.419, 4.898, 8.585], [9.221, 1.694, 1.57], [5.562, 4.578, 7.998], [3.765, 9.334, 6.694], [7.672, 2.027, 4.441], [8.497, 5.201, 6.567], [9.319, 9.428, 0.253], [0.079, 5.479, 0.684], [7.239, 4.325, 1.977], [12.52, 1.764, 7.343], [1.023, 11.057, 7.123], [12.635, 11.314, 3.896], [0.544, 6.617, 5.658], [8.046, 6.075, 12.271], [7.985, 12.601, 6.597], [2.764, 12.21, 9.602], [9.031, 8.801, 7.214], [4.627, 1.715, 9.063], [7.232, 9.611, 2.345], [10.781, 11.692, 6.844]]}}, "structure_relaxed_by_dft": {"cubic_cell_side_angstrom": 12.86, "positions_angstrom": {"Ta": [[10.04, 4.672, 0.983], [12.148, 0.757, 1.835], [3.514, 2.158, 4.187], [11.834, 2.333, 10.14], [4.256, 4.73, 2.697], [2.052, 10.033, 2.082], [11.703, 9.157, 5.868], [9.747, 2.396, 6.117], [10.299, 3.85, 8.381], [11.42, 4.615, 5.806], [11.685, 5.973, 3.099], [5.318, 11.604, 11.181], [12.41, 7.246, 10.381], [0.86, 4.042, 11.342], [9.877, 0.94, 8.732], [1.611, 1.986, 9.266], [11.558, 9.876, 11.4], [9.542, 10.122, 4.281], [6.333, 3.65, 10.532], [1.244, 9.618, 10.246], [9.538, 8.028, 10.285], [0.893, 8.08, 7.941], [6.715, 1.661, 12.613], [8.198, 5.673, 9.335], [2.767, 11.218, 12.279], [2.25, 6.852, 10.758], [7.67, 11.907, 12.71], [10.228, 11.571, 1.974], [11.547, 9.521, 8.678], [1.614, 9.057, 4.748], [2.713, 0.616, 6.912], [3.028, 5.56, 0.237], [9.258, 4.568, 3.861], [10.037, 7.194, 4.965], [10.789, 5.156, 10.877], [10.914, 6.713, 7.89], [9.057, 6.987, 2.175], [10.867, 7.227, 0.021], [5.265, 1.692, 6.314], [11.608, 2.803, 12.859], [7.737, 12.315, 2.739], [5.226, 4.11, 0.072]], "Zr": [[10.471, 0.125, 12.03], [6.694, 9.793, 5.492], [0.867, 0.863, 11.976], [5.328, 6.54, 10.768], [0.894, 8.248, 0.06], [5.151, 11.89, 7.577], [11.852, 8.756, 2.7], [3.83, 1.332, 12.139], [12.481, 12.3, 9.568], [3.359, 4.151, 10.383], [11.68, 3.141, 3.119], [4.07, 9.205, 9.739], [6.779, 8.996, 11.845], [5.379, 1.672, 2.154], [1.888, 2.916, 1.419], [2.208, 7.102, 2.577], [1.577, 4.498, 4.007], [7.023, 6.919, 4.231], [3.828, 6.658, 5.159], [2.867, 11.621, 4.617], [7.561, 2.641, 7.965], [0.897, 1.28, 4.558], [2.664, 3.455, 6.788], [5.67, 6.912, 1.423], [6.876, 9.947, 8.951], [5.581, 12.408, 4.458], [3.183, 6.468, 8.058], [9.336, 11.038, 9.94], [12.817, 11.144, 0.637], [9.013, 2.881, 11.19], [7.25, 0.421, 9.944], [6.087, 7.456, 7.446], [5.032, 11.496, 1.288], [4.41, 9.118, 3.488], [3.874, 8.696, 12.785], [10.274, 0.426, 4.243], [5.543, 4.281, 5.171], [2.358, 0.128, 1.986], [0.359, 4.853, 8.546], [9.175, 1.775, 1.61], [5.488, 4.69, 8.115], [3.619, 9.371, 6.771], [7.519, 2.083, 4.419], [8.431, 5.234, 6.525], [9.324, 9.54, 0.206], [0.139, 5.398, 0.671], [7.186, 4.315, 2.01], [12.45, 1.845, 7.187], [0.988, 11.076, 7.078], [12.66, 11.366, 3.915], [0.425, 6.645, 5.621], [8.062, 5.991, 12.26], [8.014, 12.492, 6.555], [2.865, 12.121, 9.625], [9.0, 8.886, 7.255], [4.542, 1.733, 9.109], [7.299, 9.457, 2.374], [10.812, 11.751, 6.83]]}}, "run_times": ["tight r²SCAN relaxation in our DFT code, 5 runs (100 atoms): 47 to 156 s each on 16 vCPUs (AMD EPYC).", "r²SCAN relaxations in our DFT code at a strain of each sign, 13 runs (100 atoms): 76 to 312 s each on 16 vCPUs (AMD EPYC, Intel Xeon)."]}